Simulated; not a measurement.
{"material": "amorphous SiO₂/largely crystalline HfO₂ with an oxide layer of Mg", "family": "dipole layers between amorphous silica and largely crystalline hafnia", "design": {"dopant": "Mg", "codopant": null, "share": 50}, "added_cations_1e14_per_cm2": {"Mg": 7.26}, "method": "Learned potentials made this structure. NEP89 quenched the two films, and PET-MAD relaxed them, and then, with every mass set to 25 u, melted the middle of the stack at 5000 K, held it at 3200 K for 4.5 ps, cooled it to 1400 K in 9 ps and then to 100 K, and relaxed it. r²SCAN at 500 eV (PAW, Γ point, dipole correction) then relaxed it for up to 12 steps, towards 0.12 eV/Å. Atoms tagged 0 stayed where the potentials put them, and those tagged 2 moved as one body. A threshold shift is the vacuum step of a blank, which is the same stack with a layer of HfO₂, less this stack's.", "check_against_measurements": "This method missed its check: for six elements, differences between mean shifts were 0.32 V off, where 0.25 was allowed and predicting no change gives 0.44. That supports a large change's direction, and not its size. The other quantities are unchecked.", "limits": "There is no silicon channel, gate metal or fixed charge, and the layer was put at the interface by hand. The potentials have no explicit long-range electrostatics. PET-MAD's energies favour large dipoles more than r²SCAN's do, so it probably exaggerates differences between layers. The slab's free faces can set its gap.", "note": "This is one small glass. Its step scatters by about 0.8 V from glass to glass, so only the mean of many is a prediction. A state's shares are as the DFT code divides it among the atoms, and another division would give other shares.", "caution": "Some of these results are doubtful; see the notes after them.", "zero_of_the_shifts": "The blank only adds HfO₂ to HfO₂, which should shift nothing, yet its vacuum step lies 0.26 ± 0.05 V from that of the stack with no layer, for an unknown cause. So the zero of these shifts is unsure by about that much, and those from the blank were mostly more negative than the measured ones.", "threshold_shift_of_all_cells_V": {"mean": -0.404, "standard_error": 0.085, "cells": 128, "mean_from_the_stack_with_no_layer": -0.139}, "r2SCAN": {"vacuum_step_hafnia_less_silica_eV": -3.231, "slab_gap_eV": 2.532, "highest_filled_state_shares": {"O": 0.95, "Si": 0.04, "Hf": 0.0, "Mg": 0.02}, "lowest_empty_state_shares": {"O": 0.38, "Si": 0.0, "Hf": 0.61, "Mg": 0.0}, "threshold_shift_V": 1.613, "largest_force_left_eV_per_angstrom": 0.09, "dopants": {"Mg": {"effective_coordination_number": 3.98, "oxygen_bond_angstrom": 2.0, "share_of_its_oxygens_on_Si": 0.46, "share_of_its_oxygens_on_Hf": 0.58}}, "Si_O_Si_bridges": 39, "oxygens_on_one_Si": 18, "O_O_bonds": 0}, "structure_from_the_learned_potentials": {"cell_angstrom": [10.5, 10.5, 28.0], "elements": "O O O O Si O Si O O O O O Si O O Si Si Si O Si Si O O O Si O Si O O Si O O O Si O O O O O Si Si O O Si O O O O O Si Si O O O O O O Si Si O Si O O O Si Si O O Si O O Si O O Hf Hf O O O O O O O O O Hf Hf O Hf O Hf Hf Hf Hf O O Hf O Hf O O O O O O O O Hf Hf O Hf Hf Hf O O O Hf O O O O O O Hf O Hf O O O O O O Hf Hf O O O Hf O O O O Hf Hf Mg O Mg O Mg O O O Mg Mg Mg O Mg O Mg O", "tags": "1011000011011110101110010000111011011111000100010111010000001110010100101121121211222112121112222122121112122222112222212112111112122121111222121111111111111111", "positions_angstrom": [[2.745, 5.098, 10.307], [8.443, 6.073, 7.818], [9.729, 8.738, 15.057], [6.274, 5.656, 12.33], [9.724, 2.888, 8.299], [2.887, 0.908, 8.004], [4.263, 3.494, 6.972], [10.034, 6.24, 5.808], [0.857, 9.53, 10.014], [2.979, 9.672, 11.507], [4.219, 4.968, 6.305], [10.039, 6.713, 10.102], [3.467, 1.798, 9.244], [6.58, 3.146, 11.202], [0.359, 5.161, 12.037], [7.697, 0.242, 5.829], [5.298, 2.093, 11.522], [8.454, 5.959, 6.185], [9.679, 2.672, 12.603], [4.64, 5.326, 16.05], [9.542, 7.415, 14.176], [3.634, 6.554, 8.166], [2.22, 6.694, 6.002], [1.576, 2.998, 13.272], [1.938, 1.7, 6.917], [7.77, 4.581, 5.594], [6.352, 8.117, 6.088], [4.83, 7.526, 5.944], [5.351, 5.261, 9.857], [6.999, 10.016, 11.433], [7.932, 5.173, 10.296], [3.028, 2.708, 6.216], [8.914, 8.809, 8.982], [9.098, 5.638, 9.261], [8.655, 2.882, 7.112], [9.258, 1.969, 9.487], [8.332, 0.253, 11.754], [7.996, 6.898, 14.437], [2.225, 1.542, 10.349], [0.427, 1.823, 13.14], [7.491, 9.409, 8.472], [9.236, 10.458, 5.385], [0.541, 7.594, 7.903], [1.717, 0.05, 10.958], [6.641, 9.567, 5.356], [3.904, 3.24, 8.564], [10.012, 4.357, 8.934], [6.689, 9.86, 9.832], [6.643, 8.289, 7.671], [3.882, 6.016, 9.699], [6.476, 4.866, 10.946], [4.053, 7.687, 13.048], [7.672, 0.173, 7.463], [1.687, 7.424, 11.761], [0.144, 10.117, 7.67], [0.609, 8.67, 5.502], [5.844, 3.1, 6.8], [0.024, 8.908, 8.751], [0.727, 7.261, 6.302], [7.322, 1.73, 5.277], [0.255, 6.695, 11.579], [0.124, 1.198, 14.624], [3.358, 5.092, 15.084], [1.306, 0.767, 5.745], [0.179, 10.134, 6.04], [3.192, 8.042, 11.722], [0.671, 2.4, 7.718], [9.785, 7.555, 12.59], [3.73, 6.478, 6.569], [7.495, 7.1, 5.543], [4.784, 1.458, 10.109], [7.357, 3.101, 6.183], [7.297, 2.29, 18.606], [5.858, 0.69, 12.305], [7.336, 7.051, 22.295], [0.875, 3.627, 18.386], [8.726, 3.876, 15.102], [8.484, 1.802, 22.723], [7.51, 1.334, 14.921], [8.81, 3.553, 20.91], [5.453, 0.32, 16.81], [10.0, 8.897, 19.007], [3.234, 5.298, 22.72], [0.836, 3.549, 20.717], [0.797, 8.801, 22.676], [0.883, 10.405, 18.576], [9.15, 1.703, 15.987], [8.485, 8.8, 22.723], [5.795, 3.652, 18.599], [6.085, 3.554, 20.71], [3.317, 8.583, 17.252], [5.837, 0.433, 14.615], [0.254, 6.914, 18.48], [7.336, 3.552, 22.296], [3.24, 8.805, 22.719], [6.044, 8.803, 22.664], [4.676, 8.804, 21.19], [9.791, 3.257, 17.264], [9.928, 8.802, 21.201], [3.239, 1.802, 22.719], [8.206, 0.345, 17.226], [3.555, 3.552, 20.902], [6.714, 8.603, 12.144], [2.164, 8.269, 15.688], [2.773, 0.047, 17.551], [3.56, 7.052, 20.91], [9.965, 5.138, 19.17], [4.675, 1.804, 21.19], [7.339, 0.05, 22.296], [0.795, 1.803, 22.678], [9.927, 1.803, 21.202], [2.089, 3.55, 22.3], [6.656, 0.257, 18.386], [1.845, 8.316, 18.449], [8.808, 7.055, 20.905], [6.039, 5.303, 22.667], [2.089, 7.052, 22.301], [6.086, 7.05, 20.708], [0.838, 7.055, 20.716], [4.929, 5.369, 19.179], [3.559, 0.054, 20.903], [1.393, 5.574, 17.5], [4.128, 1.637, 15.011], [2.094, 0.051, 22.302], [0.077, 0.096, 16.832], [5.953, 7.138, 18.596], [9.253, 6.901, 17.141], [0.095, 1.755, 19.143], [4.748, 1.876, 18.908], [0.791, 5.306, 22.668], [7.246, 5.038, 17.877], [8.482, 5.304, 22.72], [4.673, 5.301, 21.192], [3.83, 1.696, 17.008], [6.043, 1.805, 22.663], [4.687, 8.621, 18.966], [2.217, 2.749, 17.33], [8.128, 5.506, 15.96], [7.169, 8.663, 18.169], [8.812, 0.052, 20.91], [0.838, 0.051, 20.721], [6.087, 0.051, 20.71], [6.001, 7.356, 13.445], [9.923, 5.305, 21.196], [0.818, 9.795, 15.189], [4.003, 7.453, 10.471], [1.729, 6.241, 15.559], [6.065, 5.663, 15.341], [8.517, 2.058, 11.18], [5.874, 9.018, 14.733], [10.406, 6.097, 14.718], [0.883, 0.525, 12.273], [3.383, 3.233, 14.018], [1.788, 3.941, 11.411], [8.89, 8.952, 17.035], [4.222, 2.898, 12.347], [9.982, 4.382, 13.58], [4.796, 3.843, 16.842], [8.593, 3.73, 18.748], [4.488, 6.738, 17.007]]}, "structure_after_r2SCAN": {"cell_angstrom": [10.5, 10.5, 28.0], "elements": "O O O O Si O Si O O O O O Si O O Si Si Si O Si Si O O O Si O Si O O Si O O O Si O O O O O Si Si O O Si O O O O O Si Si O O O O O O Si Si O Si O O O Si Si O O Si O O Si O O Hf Hf O O O O O O O O O Hf Hf O Hf O Hf Hf Hf Hf O O Hf O Hf O O O O O O O O Hf Hf O Hf Hf Hf O O O Hf O O O O O O Hf O Hf O O O O O O Hf Hf O O O Hf O O O O Hf Hf Mg O Mg O Mg O O O Mg Mg Mg O Mg O Mg O", "tags": "1011000011011110101110010000111011011111000100010111010000001110010100101121121211222112121112222122121112122222112222212112111112122121111222121111111111111111", "positions_angstrom": [[2.689, 5.077, 10.283], [8.443, 6.073, 7.818], [9.499, 8.643, 14.948], [6.198, 5.593, 12.279], [9.724, 2.888, 8.299], [2.887, 0.908, 8.004], [4.263, 3.494, 6.972], [10.034, 6.24, 5.808], [0.894, 9.494, 9.991], [2.939, 9.649, 11.548], [4.219, 4.968, 6.305], [9.987, 6.696, 10.068], [3.45, 1.801, 9.226], [6.516, 3.105, 11.146], [0.299, 5.124, 12.001], [7.697, 0.242, 5.829], [5.242, 2.056, 11.465], [8.454, 5.959, 6.185], [9.56, 2.616, 12.483], [4.41, 5.201, 15.862], [9.322, 7.314, 14.082], [3.634, 6.554, 8.166], [2.22, 6.694, 6.002], [1.451, 2.913, 13.166], [1.938, 1.7, 6.917], [7.77, 4.581, 5.594], [6.352, 8.117, 6.088], [4.83, 7.526, 5.944], [5.301, 5.243, 9.819], [6.917, 9.975, 11.405], [7.893, 5.126, 10.271], [3.028, 2.708, 6.216], [8.913, 8.829, 9.008], [9.063, 5.61, 9.246], [8.655, 2.882, 7.112], [9.29, 1.949, 9.484], [8.243, 0.205, 11.774], [7.78, 6.814, 14.331], [2.212, 1.53, 10.349], [0.295, 1.765, 13.036], [7.491, 9.409, 8.472], [9.236, 10.458, 5.385], [0.541, 7.594, 7.903], [1.704, 0.031, 10.94], [6.641, 9.567, 5.356], [3.904, 3.24, 8.564], [10.012, 4.357, 8.934], [6.65, 9.857, 9.805], [6.643, 8.289, 7.671], [3.832, 5.995, 9.684], [6.423, 4.821, 10.892], [3.895, 7.596, 13.055], [7.672, 0.173, 7.463], [1.566, 7.432, 11.763], [0.144, 10.117, 7.67], [0.609, 8.67, 5.502], [5.844, 3.1, 6.8], [0.024, 8.908, 8.751], [0.727, 7.261, 6.302], [7.322, 1.73, 5.277], [0.17, 6.656, 11.543], [-0.07, 1.13, 14.5], [3.139, 4.977, 14.894], [1.306, 0.767, 5.745], [0.179, 10.134, 6.04], [3.085, 8.004, 11.719], [0.671, 2.4, 7.718], [9.63, 7.47, 12.517], [3.73, 6.478, 6.569], [7.495, 7.1, 5.543], [4.764, 1.402, 10.057], [7.357, 3.101, 6.183], [7.034, 2.157, 18.437], [5.759, 0.637, 12.242], [7.065, 6.908, 22.091], [0.619, 3.49, 18.185], [8.486, 3.752, 14.919], [8.213, 1.659, 22.519], [7.243, 1.235, 14.798], [8.539, 3.41, 20.706], [5.21, 0.203, 16.666], [9.746, 8.762, 18.818], [2.963, 5.155, 22.516], [0.565, 3.406, 20.513], [0.526, 8.658, 22.471], [0.627, 10.268, 18.371], [8.906, 1.575, 15.809], [8.214, 8.657, 22.519], [5.535, 3.518, 18.394], [5.814, 3.411, 20.506], [3.063, 8.453, 17.048], [5.602, 0.298, 14.467], [-0.001, 6.774, 18.278], [7.065, 3.409, 22.092], [2.969, 8.662, 22.515], [5.772, 8.66, 22.46], [4.405, 8.661, 20.986], [9.539, 3.123, 17.075], [9.656, 8.659, 20.997], [2.968, 1.659, 22.515], [7.965, 0.214, 17.072], [3.284, 3.409, 20.698], [6.564, 8.573, 12.104], [1.914, 8.14, 15.494], [2.512, -0.093, 17.36], [3.289, 6.909, 20.706], [9.706, 5.0, 18.975], [4.404, 1.661, 20.985], [7.068, -0.092, 22.092], [0.524, 1.66, 22.474], [9.656, 1.66, 20.998], [1.818, 3.407, 22.096], [6.417, 0.123, 18.217], [1.583, 8.173, 18.232], [8.537, 6.912, 20.7], [5.768, 5.16, 22.463], [1.818, 6.909, 22.096], [5.815, 6.907, 20.504], [0.567, 6.912, 20.512], [4.661, 5.227, 18.98], [3.288, -0.088, 20.699], [1.138, 5.434, 17.303], [3.883, 1.47, 14.852], [1.823, -0.092, 22.097], [-0.177, -0.025, 16.651], [5.693, 6.999, 18.394], [8.982, 6.778, 16.99], [-0.18, 1.62, 18.952], [4.469, 1.758, 18.733], [0.52, 5.163, 22.464], [6.992, 4.898, 17.702], [8.21, 5.162, 22.515], [4.402, 5.158, 20.988], [3.574, 1.545, 16.832], [5.772, 1.662, 22.459], [4.408, 8.46, 18.778], [1.963, 2.605, 17.15], [7.896, 5.366, 15.793], [6.908, 8.534, 18.038], [8.541, -0.091, 20.706], [0.567, -0.092, 20.516], [5.816, -0.092, 20.506], [5.849, 7.284, 13.358], [9.652, 5.162, 20.991], [0.588, 9.698, 14.996], [3.922, 7.423, 10.485], [1.515, 6.11, 15.358], [5.848, 5.533, 15.187], [8.402, 1.986, 11.089], [5.69, 8.894, 14.707], [10.149, 5.976, 14.624], [0.79, 0.461, 12.211], [3.234, 3.126, 13.894], [1.674, 3.884, 11.297], [8.628, 8.826, 16.876], [4.152, 2.855, 12.269], [9.768, 4.309, 13.432], [4.553, 3.707, 16.631], [8.337, 3.583, 18.551], [4.238, 6.601, 16.814]]}, "notes_on_the_results": {"known_limit": "The melt's height was fixed by an assumed volume for each oxide, mostly near its crystal's, so the added thickness largely repeats that input, and says little about which volumes suit a glass. Also, the blank's own HfO₂ opens about two Si–O–Si bridges a cell, and leaves about four more oxygens on one Si, so a gain in bridges against the blank needn't mean that a layer makes any. "}, "run_times": ["melt and quench of 2 cells with the learned potential PET-MAD, 64 runs (160 atoms): 1,959 to 4,689 s each on 4 vCPUs (AMD EPYC, Intel Xeon).", "r²SCAN relaxation, 128 runs (160 atoms): 95 to 532 s each on 16 vCPUs (AMD EPYC, Intel Xeon).", "HSE06 single point, 4 runs (160 atoms): 400 to 609 s each on 16 vCPUs (AMD EPYC, Intel Xeon)."]}